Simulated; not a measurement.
{"material": "amorphous Ba₂Lu₂O₅ on GaN", "family": "amorphous insulators on GaN and silicon carbide", "design": {"channel": "GaN", "host": "Lu", "guest": "Ba", "share": 0.5, "nitrogen": 0}, "what": "band alignment of amorphous Ba₂Lu₂O₅ on GaN(0001)", "method": "The line-up is the mean of 10 stacks in r²SCAN, and the insulator's edges are the median of 6 vibrating cells in dielectric-dependent PBE0. All were quenched with the learned potential PET-MAD. The channel's edges are HSE06's, with spin–orbit coupling. The code is our DFT code, but for the channel's lattice and spin–orbit shift and the permittivity, which are VASP's. The interfaces are abrupt, with no interlayer. A stack has a gap if r²SCAN gives it over 0.3 eV at its one k-point. The others are averaged in, and the barriers are unsound if they are the majority. The optical permittivity is from r²SCAN in VASP.", "check_against_measurements": {"summary": "Barriers for holes were compared with 18 photoemission values from three groups, mostly of simple oxides on GaN. A change of insulator within one group's values was 0.63 eV off, against 1.03 eV for predicting no change, but among the metal oxides alone it was hardly better than predicting no change. Barriers for electrons failed the same check (1.6 eV off, no better than no change), and oxynitrides, the interface's own dipole and the other properties are unchecked.", "properties": {"barrier for holes": {"bar": "missed, with an error in a change of 0.63 eV, where 0.5 was allowed and predicting no change gives 1.03", "least_change_taken_as_resolved": "0.65 eV"}}, "failed": {"barrier for electrons": "an error in a change of 1.63 eV, against a bar of 0.50 and 1.60 for predicting no change"}}, "known_limit": "Against 12 measured cases on GaN and SiC, ten of this method's conduction edges were within about 0.8 eV, as often high as low. MgO's was about 3 eV too low, and that of an oxide of Al and Ti 1.5 eV too high. So a change in the barrier for electrons between insulators was no better than predicting none.", "caveats": ["By our own rule, a cell is partly crystallised if its cations' strongest Bragg peak is over half a perfect crystal's. Glassy ones have 0.15 to 0.4 of it, and some lie between.", "The hybrid's gaps of these glasses can miss those of real films by about 2 eV either way. Silica's is 9.9 eV against a measured 8.9 (Afanas'ev and Stesmans, 2000), and MgO's barriers on GaN are 2.3 eV for holes and 0.1 for electrons, against a measured 1.2 and 2.8 (Supardan and colleagues, 2019)."], "percent_of_stacks_with_a_gap": 100.0, "channel_gap_ev": 3.154, "values": {"electron_barrier_ev": 1.771, "hole_barrier_ev": -0.058, "insulator_gap_ev": 4.867, "density_g_cm3": 6.746, "optical_permittivity": 3.49}, "standard_errors_of_sampling": {"electron_barrier_ev": 0.158, "hole_barrier_ev": 0.132, "insulator_gap_ev": 0.091, "density_g_cm3": 0.081, "optical_permittivity": 0.036}, "partly_crystallised_but_counted_with_the_rest": {"stacks": "0 of 10", "cells_of_the_glass": "0 of 6"}, "definitions": "The barrier for holes is the channel's valence edge less the insulator's, and that for electrons is the insulator's conduction edge less the channel's. By our own rule, the glass's valence edge passes over one filled level for every 20 anions, which in oxides usually puts it 0.2 to 0.7 eV under the highest, and with nitrogen can put it further. Its conduction edge passes over up to as many empty levels that are spread over fewer than ten atoms.", "run_times": ["r²SCAN and HSE06 on the channel's crystal in our DFT code (4 atoms): 11 s on 16 vCPUs (Intel Xeon).", "melt, quench and vibrations of the glass with PET-MAD, 6 runs (90 atoms): 1,459 to 2,701 s each on 4 vCPUs (AMD EPYC).", "r²SCAN relaxation of the glass in our DFT code, 6 runs (90 atoms): 147 to 677 s each on 16 vCPUs (AMD EPYC, Intel Xeon).", "levels of the glass in our DFT code, once with HSE06 and twice with dielectric-dependent PBE0, 6 runs (90 atoms): 462 to 1,016 s each on 16 vCPUs (AMD EPYC, Intel Xeon).", "melt and quench of the insulator on the channel with PET-MAD, 10 runs (276 atoms): 1,076 to 1,989 s each on 16 vCPUs (AMD EPYC).", "r²SCAN relaxation of the stack in our DFT code, 10 runs (366 atoms): 608 to 1,109 s each on 16 vCPUs (AMD EPYC, Intel Xeon)."]}